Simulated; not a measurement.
{"material": "amorphous Sb₁₃Te₈₇", "nominal_atomic_percent": {"Sb": 13.0, "Te": 87.0}, "how_its_cells_were_made": "A learned potential (a NEP) cooled 6 melts of about 100 atoms (starting temperature 1200 K) at 0.7 to 2.1 K/ps, under 0.3 GPa, and another, PET-MAD, annealed them. VASP, in r²SCAN+rVV10 without spin, then relaxed each glass's atoms and volume at 0 K. The melts were cooled under a load, which was chosen to bring six trial glasses near their measured densities. So fast a quench leaves more disorder than a real glass has, and the composition may really crystallise or unmix.", "cell": "Number 5 of 6. One cell's values scatter about the glass's.", "atoms_in_the_cell": {"Sb": 14, "Te": 89}, "structure": {"method": "A learned potential's quench, last relaxed in r²SCAN+rVV10 by our DFT code.", "cubic_cell_side_angstrom": 15.454, "positions_angstrom": {"Sb": [[3.24, 1.1, 3.84], [12.33, 10.55, 11.8], [10.05, 12.5, 1.83], [2.19, 13.21, 14.05], [3.47, 7.91, 8.86], [0.74, 9.16, 5.99], [12.48, 11.41, 7.75], [5.74, 4.04, 3.58], [5.6, 14.47, 1.27], [9.74, 14.77, 13.27], [7.2, 8.28, 1.89], [13.94, 8.73, 2.25], [4.06, 10.11, 12.21], [2.46, 9.4, 2.46]], "Te": [[13.87, 3.25, 11.43], [10.05, 10.58, 3.92], [0.09, 11.08, 2.39], [6.05, 8.87, 10.67], [7.37, 6.98, 13.21], [12.27, 13.56, 14.03], [5.92, 1.41, 4.84], [0.96, 4.29, 12.16], [14.97, 2.26, 2.22], [1.61, 2.57, 14.2], [0.76, 7.3, 8.06], [13.34, 9.3, 5.4], [12.5, 9.1, 9.37], [12.08, 10.24, 0.53], [2.88, 4.01, 4.21], [1.12, 14.71, 0.76], [15.37, 11.81, 7.89], [7.67, 4.03, 11.66], [14.09, 4.26, 8.57], [4.53, 1.71, 1.27], [10.53, 7.92, 0.33], [9.56, 13.64, 10.57], [5.16, 1.74, 7.84], [14.13, 0.18, 13.89], [7.8, 5.94, 0.38], [1.72, 8.31, 14.98], [1.55, 4.21, 1.03], [5.93, 11.35, 3.4], [0.89, 13.35, 5.77], [12.29, 6.85, 6.25], [12.09, 5.45, 11.88], [8.1, 11.9, 5.41], [9.17, 10.74, 11.4], [6.97, 14.92, 8.0], [8.02, 1.36, 10.74], [4.5, 11.4, 0.73], [0.05, 11.23, 14.36], [8.92, 3.14, 2.65], [4.77, 1.48, 10.77], [2.35, 7.82, 11.56], [10.24, 3.59, 14.05], [8.27, 12.59, 14.38], [11.73, 1.02, 8.34], [8.98, 8.48, 6.51], [12.67, 13.81, 4.77], [4.73, 7.15, 2.93], [11.18, 7.0, 2.91], [12.65, 13.79, 1.99], [14.3, 4.98, 5.62], [4.39, 5.25, 9.44], [8.2, 6.87, 8.62], [0.91, 14.86, 12.13], [0.96, 7.3, 3.74], [12.82, 1.08, 5.15], [3.64, 10.56, 4.92], [9.96, 4.76, 8.78], [6.03, 9.41, 14.89], [12.42, 2.98, 0.13], [3.57, 6.15, 0.01], [8.92, 2.74, 7.15], [0.14, 2.05, 5.05], [8.81, 14.49, 3.46], [12.32, 13.03, 10.27], [6.07, 13.15, 12.39], [3.01, 13.67, 2.58], [2.9, 11.15, 9.81], [10.58, 3.36, 5.01], [6.09, 3.27, 13.79], [3.04, 4.02, 7.12], [5.11, 13.31, 6.77], [5.7, 11.15, 8.8], [12.96, 4.46, 2.61], [2.67, 15.13, 6.95], [8.86, 10.88, 8.52], [3.74, 14.37, 10.65], [4.02, 5.62, 12.29], [9.81, 8.0, 12.43], [15.32, 10.69, 11.62], [0.48, 2.19, 8.21], [4.92, 7.82, 5.74], [8.59, 6.4, 4.41], [14.21, 0.12, 9.2], [8.16, 1.96, 15.33], [6.38, 5.3, 6.08], [10.92, 1.65, 11.0], [14.68, 7.12, 15.02], [13.87, 7.55, 12.22], [10.45, 0.8, 1.94], [4.91, 15.08, 14.08]]}}, "density": {"method": "The volume that VASP's r²SCAN+rVV10 gave after the learned potential's quench.", "known_error": "It was about 4% under the measured density in 32 chalcogenide glasses and films.", "g_per_cm3": 5.88}, "thermal_conductivity": {"method": "Calculated by the harmonic theory of Allen and Feldman, in r²SCAN+rVV10 without spin, by our plane-wave PAW DFT code. That relaxed the cell's atoms again at its volume, to 0.003 eV/Å, and found its force constants by perturbation theory, at 300 eV and Γ. They were interpolated to 4×4×4 wavevectors. The long-ranged forces of the Born charges are left out in this cell, where the filled and empty levels at that k-point, which may be a defect's, lie within 0.5 eV, and the levels there are smeared by 0.05 eV. A mode's diffusivity sums its couplings to the others by the heat flux, and we gave that sum's delta function a Gaussian's standard deviation of 0.24 meV, which is four spacings of the lower half of the modes. The modes have Bose–Einstein statistics, and the structure is frozen at every temperature. Anharmonicity, the long free paths of sound waves, any electrons' heat and a film's interfaces are left out.", "known_error": "It usually reads low, and it failed its check on changes. For about 35 chalcogenide glasses and films at room temperature, it gave a median of about 0.75 of the measured value, and 0.6 to 1.15 for eight in ten. Most bulk selenides read about 0.7, as did Ge₂Sb₂Te₅, the best-measured film, while one laboratory's films and two Te-rich glasses mostly read high. It followed the changes among bulk Ge–Ga–Se glasses, but among like tellurides it did worse than assuming none. Other temperatures are unchecked, and many such glasses soften or crystallise below 600 K.", "at_300_k_w_per_m_k": 0.159, "along_x_y_and_z_at_300_k_w_per_m_k": [0.151, 0.153, 0.172], "by_temperature_w_per_m_k": {"100 K": 0.15, "150 K": 0.155, "200 K": 0.157, "250 K": 0.158, "300 K": 0.159, "400 K": 0.159, "500 K": 0.159, "600 K": 0.16}}, "notes_on_the_results": {"remarks": ["4 of the 6 melts showed Bragg peaks at first, and ended amorphous only when cooled again, faster."]}, "run_times": ["r²SCAN+rVV10 relaxation, perturbation theory and Allen–Feldman sums in our DFT code (103 atoms): 3,938 s on 16 vCPUs (AMD EPYC)."]}